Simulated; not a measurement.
{"material": "amorphous Al₅₉Li₃₄Si₇ oxide", "nominal_atomic_percent": {"Al": 26.88, "Li": 15.49, "O": 54.44, "Si": 3.19}, "how_its_cells_were_made": "The learned potential PET-MAD-S 1.6 cooled 6 melts of about 99 atoms (starting temperature 3400 to 3800 K) at 94 to 110 K/ps, with its pressure corrected to DFT's, to 45% of their starting temperature, and then to 300 K in a few ps. VASP, in r²SCAN+rVV10 without spin, then relaxed each glass's atoms and volume at 0 K. Springs kept the hot anions from pairing. So fast a quench leaves more disorder than a real glass has, and the composition may really crystallise or unmix.", "cells": 6, "density": {"method": "The volume that VASP's r²SCAN+rVV10 gave after the learned potential's quench.", "known_error": "It was 4% from the measured density (root mean square) in 45 oxide glasses and dense films.", "g_per_cm3": 2.63}, "thermal_conductivity": {"method": "Calculated by the harmonic theory of Allen and Feldman, in r²SCAN+rVV10 without spin, by our plane-wave PAW DFT code. That relaxed each cell's atoms again at its volume, to 0.003 eV/Å, and found its force constants by perturbation theory, at 500 eV and Γ. They were interpolated to 4×4×4 wavevectors, with the long-ranged forces of the Born charges. A mode's diffusivity sums its couplings to the others by the heat flux, and we gave that sum's delta function a Gaussian's standard deviation of 1.4 to 1.5 meV, which is four spacings of the lower half of the modes. The modes have Bose–Einstein statistics, and the structure is frozen at every temperature. Anharmonicity, the long free paths of sound waves, any electrons' heat and a film's interfaces are left out.", "known_error": "It usually reads low, and it failed its check on films. For about 55 bulk oxide glasses at room temperature, it gave a median 0.8 of the measured value, and 0.65 to 1.1 for eight in ten. About a quarter of those were measured as diffusivities, which we multiplied by our own heat capacities. For 19 oxide and nitride films the median was 0.8 too, but that range was 0.5 to 1.6, and it predicted the changes between one laboratory's films no better than assuming none. In–Zn and In–Ga–Zn oxides read 0.45 to 0.75, and no oxide of Hf or Zr could be checked. Other temperatures are nearly unchecked, and the cold values can be much lower still, as Si₃N₄'s was at 100 K.", "numerical_tests": "In tests on three to fourteen oxide cells each, other k-points, a higher cutoff or HSE06 moved the value at 300 K by under 2%. Twice the atoms moved Al₂O₃'s by 2%, and SiO₂'s by −1 ± 8%. VASP's force constants, with our own sum, agreed within 3% in two cells.", "cautions": ["Some of these results are doubtful; see the notes after them."], "at_300_k_w_per_m_k": 1.35, "its_standard_error_over_the_cells": 0.01, "by_cell_at_300_k_w_per_m_k": {"1": 1.37, "2": 1.37, "3": 1.32, "4": 1.37, "5": 1.36, "6": 1.29}, "thermal_diffusivity_at_300_k_mm2_per_s": 0.56, "by_temperature_w_per_m_k": {"100 K": 0.566, "150 K": 0.863, "200 K": 1.08, "250 K": 1.24, "300 K": 1.35, "400 K": 1.49, "500 K": 1.58, "600 K": 1.63}, "notes_on_the_results": {"cautions": ["In cells 2 and 5, halving or doubling the Gaussian changes the value at 100 K by 10 to 13%."]}}, "minimum_thermal_conductivity": {"method": "Cahill and Pohl's formula, for comparison, with the speeds of sound from Voigt's averages of VASP's r²SCAN+rVV10 elastic constants. For those a learned potential proposed how the ions follow a strain.", "known_error": "For about 75 oxides and nitrides, the value at 300 K was a median 1.0 times the measured one, and 0.7 to 1.6 for eight in ten. Such cells' Young's moduli average about a fifth under the measured ones, so the speeds are probably a tenth low.", "longitudinal_and_transverse_speeds_km_per_s": [7.21, 4.09], "at_300_k_w_per_m_k": 1.3, "at_high_temperature_w_per_m_k": 1.7}, "thermodynamics": {"method": "Our harmonic sums over the same r²SCAN+rVV10 modes of our DFT code, at constant volume.", "known_error": "They weren't checked against measurements. They leave out anharmonicity, expansion, the glass transition and the configurational entropy.", "heat_capacity_j_per_g_k": {"100 K": 0.289, "150 K": 0.491, "200 K": 0.664, "250 K": 0.805, "300 K": 0.915, "400 K": 1.07, "500 K": 1.16, "600 K": 1.22}, "vibrational_entropy_at_300_k_j_per_k_and_mole_of_atoms": 14.3, "zero_point_energy_mev_per_atom": 88.3}, "vibrations": {"method": "Our sums over the same harmonic r²SCAN+rVV10 modes and Allen–Feldman diffusivities of our DFT code, with the cells pooled. A participation ratio is 1 where all atoms share a mode's energy equally.", "known_error": "They weren't checked against measurements. In four cells of various glasses, VASP's wavenumbers agreed within about 5 cm⁻¹ (root mean square). So small a cell describes the lowest band poorly, and overstates a localised mode's participation ratio.", "columns": ["per cent of the modes", "their mean diffusivity in mm²/s", "per cent of the conductivity at 300 K", "their mean participation ratio at Γ", "per cent of the infrared intensity at Γ, by the Born charges of every cell"], "by_wavenumber_per_cm": {"0 to 100": [3.2, 1.186, 10.3, 0.37, 0.5], "100 to 200": [12.3, 0.735, 23.5, 0.47, 2.5], "200 to 300": [15.2, 0.646, 23.6, 0.48, 5.3], "300 to 400": [15.2, 0.583, 19.1, 0.47, 9.4], "400 to 500": [12.2, 0.444, 10.2, 0.43, 10.6], "500 to 600": [10.0, 0.349, 5.5, 0.35, 10.5], "600 to 700": [10.0, 0.309, 4.0, 0.33, 15.9], "700 to 800": [7.6, 0.243, 1.9, 0.25, 15.5], "800 to 900": [6.8, 0.194, 1.0, 0.16, 15.7], "900 to 1000": [5.1, 0.214, 0.7, 0.13, 8.9], "1000 to 1100": [2.2, 0.194, 0.2, 0.07, 4.7], "1100 to 1200": [0.1, 0.034, 0.0, 0.02, 0.3]}}, "dielectric_response": {"method": "Perturbation theory in r²SCAN+rVV10 by our DFT code, on a shifted 2×2×2 mesh, with the ions' part from the harmonic modes at Γ. One soft mode can dominate that part in a cell, so these are medians over every cell.", "known_error": "These weren't themselves checked against measurements. In 356 oxide cells both constants were a median 2% above those of a method in VASP, whose static constant erred by about 25% against measured oxides. That one was 1.6 to 1.8 times too high for five of nine films with much La or Zr, and only 0.4 to 0.6 of the four highest measured constants, those of Nb₂O₅, SrTa₂O₆, LaLuO₃ and a bismuth borate.", "electronic_dielectric_constant": 2.59, "static_dielectric_constant": 7.8, "mean_born_charges_e": {"Al": 2.59, "Li": 1.05, "O": -1.75, "Si": 3.02}}, "run_times": ["r²SCAN+rVV10 relaxation, perturbation theory with a field and Allen–Feldman sums in our DFT code, 6 runs (98 to 101 atoms): 273 to 337 s each on 16 vCPUs (AMD EPYC)."]}